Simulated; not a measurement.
{"formula": "Sc3RuSi3", "space_group": "Pnma", "property": "surface energy and work function", "of": {"face": "(1 0 1)", "termination": "Si, with Sc at 0.38 Å, Sc at 0.90 Å and Si at 1.86 Å beneath it as cut"}, "method": {"name": "r²SCAN on a slab", "program": "dft", "known_error": "In our r²SCAN tests, work functions were 0.2 eV too low on average and up to 0.7 (37 faces of 16 crystals), and five elements' mean surface energies within 21% of measurement; compounds' are untested."}, "notes": ["The surface stress is rough: in our test on one face of a metal, it went from 0.8 to 1.9 N/m with the mesh and the thickness.", "The cut isn't flat, but goes round some atoms.", "The cut breaks 22.6 Sc–Sc (3.22 to 3.69 Å), 22.6 Sc–Si (2.87 to 2.91 Å), 6.4 Si–Si (2.43 to 2.45 Å) and 3.2 Sc–Ru (3.11 Å) bonds per nm², for the two new faces together.", "The slab is bare and stoichiometric. A learned potential (PET-OMat) chose its cut and starting positions, from which r²SCAN relaxed it. A reconstruction may have been missed, and no other thickness was tried."], "structure": {"cell": {"a": 11.701, "b": 3.988, "c": 10.267}, "sites": [["Sc", "4c", 0.0195, 0.25, 0.1226], ["Sc", "4c", 0.1049, 0.25, 0.4212], ["Sc", "4c", 0.2982, 0.25, 0.1605], ["Ru", "4c", 0.1778, 0.25, 0.89], ["Si", "4c", 0.0449, 0.25, 0.6949], ["Si", "4c", 0.3225, 0.25, 0.514], ["Si", "4c", 0.3424, 0.25, 0.7516]], "relaxed_in": "r²SCAN", "starting_structure": "a calculated one from the Materials Project", "slab": {"atoms": 56, "thickness_A": 15.4, "surface_cell": {"a": 3.99, "b": 15.57, "gamma": 90.0}}}, "values": {"surface_energy_J_per_m2": 1.67, "work_function_eV": 3.81, "tensile_surface_stress_averaged_over_directions_N_per_m": 0.7, "outer_atoms_move_out_from_slab_middle_A": {"Si": 0.02}}, "ground_state": {"method": "r²SCAN", "program": "dft", "energy_above_hull_meV_per_atom": 0, "magnetic_order": "none"}, "notes_on_the_results": {"notes": ["Another cut of this face gives 1.63 J/m²."]}, "run_times": {"this_property": ["The learned potential PET-OMat, first guess at the structure, which DFT may not use (28 atoms): 9 s on 4 vCPUs (AMD EPYC).", "The learned potential PET-OMat, screening and relaxations of candidate slabs, 4 runs: from 55 s (at most 112 atoms, 1 face) to 7.3 min (at most 112 atoms, 12 faces) on 16 vCPUs, summing to 13 min.", "r²SCAN relaxation in a fixed cell, 4 runs (cell with vacuum): from 37 s (28 atoms, 40 k-points, 5 steps) to 92 s (56 atoms, 30 k-points, 6 steps) on 16 vCPUs (AMD EPYC), summing to 4.3 min.", "r²SCAN single point, 7 runs: from 27 s (28 atoms, 70 k-points, cell with vacuum) to 82 s (56 atoms, 56 k-points, cell with vacuum) on 16 vCPUs (AMD EPYC), summing to 6.8 min.", "Together these used 6.5 vCPU-hours.", "These runs were for 4 cuts of its faces together."]}}